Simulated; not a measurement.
{"reaction": "ReO3(NEtMe) → ReO3 + NEtMe", "what": "Loss of NEtMe from (ethylmethylamido)trioxorhenium as a radical, in the gas", "ligands": {"NEtMe": "ethylmethylamido"}, "about": "Each species is calculated as one uncharged molecule in vacuum, in its lowest form found, whatever its form in a real solid, liquid or vapour. Molecules are chosen to fill series, and some have never been made.", "series": ["Loss of X from ReO3X as a radical, in the gas"], "method": {"program": "The DFT code, in Gaussian basis sets, with all electrons and scalar relativity (X2C).", "structures": "Shapes, conformers and spins were searched with the learned potential OrbMol-v2. The lowest few of each spin were then relaxed in PBE0-D3(BJ), which also gave the harmonic vibrations. That used x2c-TZVPPall on C and H, and the energies' basis on other atoms.", "energies": "Single points on those structures, each with a search for lower electronic states, in x2c-TZVPPall (quadruple zeta from K on) with added diffuse functions, and with no counterpoise correction. Open shells are unrestricted, and so is a singlet where that lowers it. Each species has the spin that is lowest in ωB97M-V, which is the main method. ωB97M(2) is a double hybrid. Its second-order term can fail badly for a partly filled d shell, above all in the first row.", "CCSD(T)": "On restricted Hartree–Fock orbitals, in x2c-TZVPPall, plus MP2's change on going to x2c-QZVPPall with added diffuse functions. Hf to Hg instead have cc-pwCVTZ-PP and cc-pwCVQZ-PP, with core potentials. The valence is correlated, with any shells just under it, and the rest is frozen. It isn't extrapolated to a complete basis.", "thermal_terms": "An ideal gas at 1 bar, of rigid rotors with PBE0-D3(BJ)'s unscaled harmonic vibrations. The entropy of modes under about 100 cm⁻¹ is damped by Grimme's formula. Only one conformer counts, so entropies and free energies of floppy molecules are rough. All the methods share these terms, and the spin–orbit shift.", "charges_and_bond_orders": "Intrinsic charges and spin populations come from the DFT code's own form of intrinsic atomic orbitals, and bond orders are Wiberg–Mayer indices in similar orbitals.", "spin_orbit_coupling": "Its shift is that of self-consistent two-component PBE0, in a triple-zeta basis with spin–orbit core potentials on heavy atoms. A light degenerate radical has its first-order lowering instead, and a free F, Cl or Br atom has its hydride's shift plus that lowering (an atom's from the DFT code's built-in PBE atom)."}, "check_against_measurements": "This reaction counts as unchecked, as the check had too few cases like it. On 30 measured transition metals' bond enthalpies (nearly all to F, Cl or methyl, and none of them to Zr or Hf), ωB97M-V is off by a mean of 18 kJ/mol (4.8%), and passes the marks that were set beforehand.", "check_of_the_search": "Of 139 random reactions that were searched again, with 2.5 times the effort and other random starts, 0 of 263 species and 2 of 32 saddles came out over 4 kJ/mol lower. The largest fall in a barrier was 41 kJ/mol (13%). The reaction enthalpies moved by a mean of 0.1 kJ/mol (0.04%). That leaves out 1 whose repeat hadn't ended.", "products_less_reactants": {"enthalpy_at_298_K_kJ_per_mol": {"ωB97M-V": 340.7, "PBE0-D3(BJ)": 349.3, "r²SCAN-D4": 349.2, "ωB97M(2)": 361.5, "CCSD(T)": 355.3}, "agreement": "The 5 values agree on its sign. They span 21 kJ/mol, or 6% of ωB97M-V's.", "its_parts_kJ_per_mol": {"ωB97M-V electronic energy": 355.8, "spin–orbit shift": -1.4, "PBE0-D3(BJ) zero-point energy": -16.0, "heating to 298 K": 2.3}, "PBE0-D3(BJ)_entropy_at_298_K_J_per_mol_K": 187, "ωB97M-V_Gibbs_energy_at_1_bar_kJ_per_mol": {"298 K": 285, "500 K": 246, "700 K": 209}, "D3(BJ)_dispersion's_part_of_PBE0's_value_kJ_per_mol": 17.5}, "the_broken_bond_in_PBE0-D3(BJ)": {"ligand": "NEtMe", "distances_Å": {"Re–N": 1.895}, "bond_order": 0.94, "relaxed_force_constant_N_per_m": 459, "ligand's_intrinsic_charge_e": -0.14, "ligand's_Bader_charge_e": -0.27, "electronic_energy_to_part_the_unrelaxed_fragments_kJ_per_mol": 385, "their_relaxation_afterwards_kJ_per_mol": {"the rest": -9, "the ligand": -12}}, "ceilings_on_the_rate": {"method": "A rough ceiling, as no path was searched: the equilibrium constant, times the rate at which the two products would rejoin if every collision of hard spheres 5 Å across did so, and at most kT/h. A barrier to rejoining, a change of spin or the need to line up makes the real rate lower, perhaps by powers of ten. It's the forward rate alone, in the high-pressure limit, so a small molecule at a reactor's pressure can be far slower, and a surface far faster. The rates aren't checked against measurements, and an error of 10 kJ/mol changes one 8-fold at 300 °C. The methods share their entropies, whose error can be tenfold too, and isn't in the spread.", "200 °C": {"log10_of_the_rate_per_s": {"ωB97M-V": -18.0, "PBE0-D3(BJ)": -19.0, "r²SCAN-D4": -19.0, "ωB97M(2)": -20.3, "CCSD(T)": -19.6}, "spread_across_methods_in_powers_of_ten": 2.3, "in_ωB97M-V": {"set_by": "the products' parting", "ΔH_kJ_per_mol": 339, "log10_of_the_prefactor_of_exp(−ΔH/RT)_per_s": 19.4}}, "300 °C": {"log10_of_the_rate_per_s": {"ωB97M-V": -11.5, "PBE0-D3(BJ)": -12.3, "r²SCAN-D4": -12.3, "ωB97M(2)": -13.4, "CCSD(T)": -12.8}, "spread_across_methods_in_powers_of_ten": 1.9, "in_ωB97M-V": {"set_by": "the products' parting", "ΔH_kJ_per_mol": 338, "log10_of_the_prefactor_of_exp(−ΔH/RT)_per_s": 19.3}}, "400 °C": {"log10_of_the_rate_per_s": {"ωB97M-V": -6.9, "PBE0-D3(BJ)": -7.6, "r²SCAN-D4": -7.6, "ωB97M(2)": -8.5, "CCSD(T)": -8.0}, "spread_across_methods_in_powers_of_ten": 1.6, "in_ωB97M-V": {"set_by": "the products' parting", "ΔH_kJ_per_mol": 337, "log10_of_the_prefactor_of_exp(−ΔH/RT)_per_s": 19.2}}}, "species": [{"species": "ReO3(NEtMe)", "name": "(ethylmethylamido)trioxorhenium", "formula": "C3H8NO3Re", "spin": "singlet", "starts_relaxed": {"by the learned potential": 24, "by DFT, until clearly higher": 3}, "in_PBE0-D3(BJ)": {"bonds_to_the_centre": [{"ligand": "O", "count": 3, "distances_Å": {"Re–O": 1.697}, "bond_order": 1.56, "relaxed_force_constant_N_per_m": 875, "ligand's_intrinsic_charge_e": -0.62}, {"ligand": "NEtMe", "count": 1, "distances_Å": {"Re–N": 1.895}, "bond_order": 0.94, "relaxed_force_constant_N_per_m": 459, "ligand's_intrinsic_charge_e": -0.14}], "angles_degrees": {"N–Re–O": [107, 110], "O–Re–O": [109, 110, 113]}, "centre's_charge_e": {"intrinsic": 2.02, "Bader": 2.85}, "dipole_moment_D": 5.28, "highest_filled_level_eV": -7.82, "orbital_gap_eV": 5.28, "zero_point_energy_kJ_per_mol": 317.4, "entropy_at_298_K_J_per_mol_K": 426, "strongest_harmonic_infrared_bands_[cm⁻¹,km/mol]": [[920, 39], [1006, 355], [1026, 154], [1196, 40], [3031, 66]], "atoms_Å": "Re 0.000 0.000 0.000; O 1.096 0.048 -1.294; O 0.584 -0.844 1.350; O -0.426 1.587 0.442; C -3.124 0.391 -2.014; C -2.059 -0.688 -1.959; N -1.536 -0.924 -0.614; C -2.436 -1.613 0.294; H -3.997 0.129 -1.415; H -3.457 0.529 -3.044; H -2.733 1.343 -1.651; H -2.458 -1.643 -2.320; H -1.222 -0.426 -2.608; H -3.295 -0.992 0.564; H -1.912 -1.893 1.206; H -2.803 -2.523 -0.191"}}, {"species": "ReO3", "name": "rhenium trioxide", "formula": "O3Re", "spin": "doublet", "⟨S²⟩_in_ωB97M-V": 0.754, "starts_relaxed": {"by the learned potential": 16, "by DFT, until clearly higher": 5}, "in_PBE0-D3(BJ)": {"bonds_to_the_centre": [{"ligand": "O", "count": 3, "distances_Å": {"Re–O": 1.691}, "bond_order": 1.67, "relaxed_force_constant_N_per_m": 907, "ligand's_intrinsic_charge_e": -0.6}], "angles_degrees": {"O–Re–O": [115]}, "centre's_charge_e": {"intrinsic": 1.79, "Bader": 2.48}, "centre's_intrinsic_spin_population": 0.97, "dipole_moment_D": 1.92, "highest_filled_level_eV": -8.9, "orbital_gap_eV": 3.92, "zero_point_energy_kJ_per_mol": 23.7, "entropy_at_298_K_J_per_mol_K": 299, "strongest_harmonic_infrared_bands_[cm⁻¹,km/mol]": [[189, 18], [332, 2], [1021, 354], [1072, 7]], "atoms_Å": "Re 0.000 0.000 0.000; O 0.429 0.712 -1.473; O 1.288 -0.631 0.896; O -1.385 -0.969 -0.046"}}, {"species": "NEtMe", "name": "ethylmethylaminyl radical", "formula": "C3H8N", "smiles": "CC[N]C", "spin": "doublet", "⟨S²⟩_in_ωB97M-V": 0.754}], "run_times": ["search over shapes, conformers and spins, with the learned potential OrbMol-v2, 3 runs (4 to 16 atoms): 19 to 75 s each on 4 vCPUs (AMD EPYC, Intel Xeon).", "PBE0-D3(BJ) relaxations and vibrations, in the DFT code (16 atoms): 591 s on 8 vCPUs (AMD EPYC).", "single points in four functionals, with PBE0's charges and bond orders, in the DFT code (16 atoms): 179 s on 8 vCPUs (AMD EPYC).", "PBE0-D3(BJ) relaxations and vibrations, in the DFT code, 2 runs (4 to 12 atoms): 32 to 353 s each on 4 vCPUs (AMD EPYC).", "single points in four functionals, with PBE0's charges and bond orders, in the DFT code, 2 runs (4 to 12 atoms): 35 to 47 s each on 4 vCPUs (AMD EPYC).", "PBE0 single points without and with spin–orbit coupling, in the DFT code (16 atoms): 15 s on 8 vCPUs (AMD EPYC).", "CCSD(T) in a triple-zeta basis, and MP2 in a quadruple-zeta one, in the DFT code (16 atoms): 542 s on 16 vCPUs (AMD EPYC).", "PBE0 single points without and with spin–orbit coupling, in the DFT code, 2 runs (4 to 12 atoms): 11 to 33 s each on 4 vCPUs (AMD EPYC).", "CCSD(T) in a triple-zeta basis, and MP2 in a quadruple-zeta one, in the DFT code, 2 runs (4 to 12 atoms): 94 to 109 s each on 8 vCPUs (AMD EPYC).", "PBE0-D3(BJ) single points of the two unrelaxed fragments, in the DFT code (4 atoms): 14 s on 4 vCPUs (AMD EPYC)."]}